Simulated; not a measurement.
{"formula": "Ag2In2TeSe3", "space_group": "C2", "property": "point defect", "of": {"defect": "Mg on In's site"}, "method": {"name": "r²SCAN+rVV10 supercell at one k-point, searched from several starting structures in PBEsol, corrected for its size, and set against HSE06's band edges", "program": "VASP 6.6.1, with our DFT code for the band edges and the permittivity, and pydefect 0.10.1 for the correction", "known_error": "Twenty-four acceptors' levels were 0.26 eV from measured ones on average, and mostly too deep; formation energies were 0.5 eV off for Schottky and Frenkel pairs, nearly all in halides, and a like calculation of neutral oxygen vacancies was 0.8 eV off."}, "notes": ["Charges from +1 to −1 were calculated, in a supercell of 48 atoms whose images lie 11.5 Å apart. There, at one mean-value k-point, away from Γ, VASP relaxed eight defect structures with PBEsol, and then, with r²SCAN+rVV10, the best at each charge that the defect held. A relaxation stops, often at its first step in the second functional, once it is predicted to gain under 4 meV more in the first or 8 meV in the second, and that gain is counted. One that runs out of steps may have up to 50 meV left. The size correction (after Kumagai and Oba) uses a static permittivity of 10.2 to 10.9 by axis, from our DFT code's perturbation theory with r²SCAN. That functional gives this crystal a direct gap of only 0.44 eV, so the permittivity is a rough one, from a coarse k-mesh that avoids the points of high symmetry.", "Only the nearest neighbours are listed, so longer bonds may be left out.", "The remaining notes are on the crystal's structure and ground state.", "r²SCAN+rVV10 puts Cu's and Ag's filled d levels too high, so such a compound's gap is typically 0.6 to 1.1 eV too narrow, and can close."], "values": {"host_band_gap_eV": 0.93, "stable_charges": [0, -1], "transition_levels": [{"charges": "0/-1", "above_valence_band_eV": 0.05, "below_conduction_band_eV": 0.88, "kind": "shallow acceptor"}], "formation_energy_with_fermi_level_at_valence_band_top_eV": {"0": 1.2, "-1": 1.25}, "formation_energy_with_fermi_level_in_mid_gap_eV": 0.79, "growth_for_these_energies": {"favours_the_defect": "most", "chemical_potentials_from_elements_at_0_K_eV": {"Mg": -2.64, "In": -1.18}, "in_equilibrium_with": ["the phases into which the crystal would decompose, in its place", "elemental Te", "solid AgInTe₂ from the Materials Project", "solid Ag₂Te from our own calculations", "solid AgIn₅Se₈ (structure by analogy)", "solid MgIn₂Se₄ from the Materials Project"]}}, "structure": {"cell": {"a": 13.485, "b": 6.165, "c": 6.248, "beta": 116.81}, "sites": [["Ag", "4c", 0.1331, 0, 0.8679], ["In", "4c", 0.1272, 0.5196, 0.3848], ["Te", "2a", 0, 0.2526, 0], ["Se", "2b", 0, 0.7603, 0.5], ["Se", "4c", 0.2507, 0.2659, 0.7412]], "relaxed_in": "r²SCAN+rVV10", "starting_structure": "a calculated one from the Open Quantum Materials Database"}, "ground_state": {"method": "r²SCAN+rVV10", "program": "our DFT code", "energy_above_hull_meV_per_atom": 8, "magnetic_order": "none"}, "notes_on_the_results": {"notes": ["Aligned by the mean electrostatic potential, HSE06's valence-band top lies 0.32 eV below r²SCAN+rVV10's, and its conduction-band bottom 0.22 eV above r²SCAN+rVV10's, whose gap is 0.39 eV with the supercell's settings. These values leave out spin–orbit coupling, which narrows the ground state's gap by 0.08 eV. Unless it is said below, a deep level stays put while those edges move, so its depth changes by that edge's shift.", "The level (0/−1) is shallow: no deeper state of its hole was found by a search that began in PBEsol, and a hydrogen-like model with a calculated band mass of 0.39 free-electron masses binds it by roughly 0.049 eV.", "At a charge of −1, it has 3 Se at 2.55 Å and 1 Te at 2.77 Å, where In had 3 Se at 2.61 Å and 1 Te at 2.78 Å.", "These energies put the crystal 8 meV per atom above its competing phases of other formulas, which is within the functional's error, so it is taken as level with them, which narrows the chemical potentials' range or fixes them."]}, "run_times": {"this_property": ["Our DFT code, r²SCAN single point, 2 runs (8 atoms): 10 s (36 k-points) and 22 s (180 k-points) on 4 vCPUs (AMD EPYC).", "Our DFT code, r²SCAN single point with band energies (8 atoms, 96 k-points, bands at 180 k-points): 14 s on 16 vCPUs (AMD EPYC).", "Our DFT code, r²SCAN single point with band energies, 3 runs (8 atoms, 96 k-points): from 13 s (bands at 6 k-points) to 16 s (bands at 15 k-points) on 4 vCPUs (AMD EPYC), summing to 43 s.", "Our DFT code, HSE06 single point with band energies (8 atoms, 75 k-points, bands at 1 k-point): 2.5 min on 16 vCPUs (AMD EPYC).", "Our DFT code, HSE06 single point (8 atoms, 75 k-points): 1.9 min on 16 vCPUs (AMD EPYC).", "Our DFT code, r²SCAN single point with band energies (8 atoms, 75 k-points, bands at 4 k-points): 13 s on 4 vCPUs (AMD EPYC).", "Our DFT code, r²SCAN DFPT permittivity and Born charges with their ground state (8 atoms, 32 k-points): 1.9 min on 16 vCPUs (AMD EPYC).", "Our DFT code, r²SCAN DFPT Γ-point phonons with their ground state (8 atoms, 32 k-points): 12 min on 16 vCPUs (AMD EPYC).", "pydefect, finite-size charge corrections, 7 runs: 2 s each on 4 vCPUs, summing to 14 s.", "Its runs, timed or not, include those on the perfect crystal, and any on an element, but not those behind its hull of competing phases."]}}